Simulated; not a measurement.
{"formula": "TiCoAs", "space_group": "Pnma", "property": "surface energy and work function", "of": {"face": "(2 1 0)", "termination": "As, with Ti at 0.17 Å beneath it as cut"}, "method": {"name": "r²SCAN on a slab", "program": "dft", "known_error": "In our r²SCAN tests, work functions were 0.2 eV too low on average and up to 0.7 (37 faces of 16 crystals), and five elements' mean surface energies within 21% of measurement; compounds' are untested."}, "notes": ["The slab has no spin, so any moment that Co would take up at the face is left out.", "The surface stress is rough: in our test on one face of a metal, it went from 0.8 to 1.9 N/m with the mesh and the thickness.", "The slab is bare and stoichiometric. A learned potential (PET-OMat) chose its cut and starting positions, from which r²SCAN relaxed it. A reconstruction may have been missed, and no other thickness was tried.", "The remaining notes are on the crystal's structure and ground state.", "r²SCAN puts the magnetic metals Cr, Fe and Co too low in energy beside many of their compounds, so one that has been made can seem unstable, most of all where that element is among its competing phases."], "structure": {"cell": {"a": 6.2, "b": 3.679, "c": 6.989}, "sites": [["Ti", "4c", 0.0242, 0.25, 0.1846], ["Co", "4c", 0.1362, 0.25, 0.5623], ["As", "4c", 0.2614, 0.25, 0.8803]], "relaxed_in": "r²SCAN", "starting_structure": "a calculated one from the Materials Cloud three-dimensional crystals database, as copied in the data set Massive Atomic Diversity", "slab": {"atoms": 60, "thickness_A": 11.9, "surface_cell": {"a": 6.99, "b": 9.62, "gamma": 90.0}}}, "values": {"surface_energy_J_per_m2": 1.68, "work_function_eV": 4.32, "tensile_surface_stress_averaged_over_directions_N_per_m": 2.3, "outer_atoms_move_out_from_slab_middle_A": {"As": 0.11}}, "ground_state": {"method": "r²SCAN", "program": "dft", "energy_above_hull_meV_per_atom": 95, "magnetic_order": "none"}, "notes_on_the_results": {"notes": ["The cut breaks 17.8 Ti–Co (2.74 to 2.96 Å), 11.9 Co–As (2.33 to 2.36 Å), 11.9 Ti–As (2.59 to 2.65 Å), 8.9 Ti–Ti (3.18 to 3.23 Å) and 3.0 Co–Co (2.64 Å) bonds per nm², for the two new faces together.", "The remaining notes are on the crystal's structure and ground state.", "The crystal lies 95 meV per atom above another structure of this formula, one built by analogy with a form of TiCoSb, in space group F-43m."]}, "run_times": {"this_property": ["The learned potential PET-OMat, first guess at the structure, which DFT may not use (12 atoms): 7 s on 4 vCPUs (Intel Xeon).", "The learned potential PET-OMat, screening and relaxations of candidate slabs, 3 runs (at most 112 atoms): from 61 s (1 face) to 5.5 min (13 faces) on 16 vCPUs, summing to 7.6 min.", "r²SCAN relaxation in a fixed cell, 3 runs (cell with vacuum): from 34 s (24 atoms, 60 k-points, 5 steps) to 98 s (60 atoms, 24 k-points, 6 steps) on 16 vCPUs (AMD EPYC), summing to 3.0 min.", "r²SCAN single point, 6 runs: from 22 s (24 atoms, 135 k-points, cell with vacuum) to 1.9 min (60 atoms, 48 k-points, cell with vacuum) on 16 vCPUs (AMD EPYC), summing to 4.4 min.", "Together these used 4.0 vCPU-hours.", "These runs were for 3 cuts of its faces together."]}}